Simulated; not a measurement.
{"formula": "VGeAs", "space_group": "P4/nmm", "property": "relaxed structure and formation energy", "method": {"name": "r²SCAN", "program": "dft", "known_error": "On compounds other than oxides and halides in our tests, it missed measured formation enthalpies by 0.06 eV per atom and volumes by 1.6% on average. Its competing phases and elements may have used any of our builds. Put on one zero, their energies agreed within 0.13 meV per atom in nine of ten, but about one magnetic run in fifty ended in another state."}, "notes": ["A learned potential took the relaxation's first steps, and DFT finished it. No distortion of lower symmetry was looked for, except any that an order of spins or orbitals brings, so the crystal may be unstable against one.", "The hull is built from a list of measured and predicted phases of these elements, in the same method. Most of those were relaxed by a learned potential and then loosely by DFT, which in a few left the potential's cell as it was.", "In our tests the cohesive energies of 22 transition metals missed by 0.4 eV per atom on average, and a compound carries its elements' errors in proportion.", "The states at the Fermi level are averaged over about 0.1 eV.", "The formation energy is relative to bcc V, diamond Ge and black As (not its usual form).", "Our list of phases has no other structure of this formula, so none was compared."], "structure": {"origin_choice": 2, "cell": {"a": 3.482, "c": 7.522}, "sites": [["V", "2c", 0.25, 0.25, 0.2606], ["Ge", "2a", 0.75, 0.25, 0], ["As", "2c", 0.25, 0.25, 0.6091]], "relaxed_in": "r²SCAN", "before_relaxation": {"source": "a calculated one from the Alexandria database", "space_group": "P4/nmm", "origin_choice": 2, "cell": {"a": 3.506, "c": 7.568}, "sites": [["V", "2c", 0.25, 0.25, 0.2608], ["Ge", "2a", 0.75, 0.25, 0], ["As", "2c", 0.25, 0.25, 0.6089]]}}, "values": {"formation_energy_eV_per_atom": -0.275, "energy_above_hull_meV_per_atom": 164, "cohesive_energy_eV_per_atom": 4.08, "band_gap_eV": 0.0, "states_at_fermi_level_per_eV_per_atom": 0.27, "unenhanced_sommerfeld_coefficient_mJ_per_K2_per_mol_of_atoms": 0.64, "density_g_per_cm3": 7.23, "volume_Å3_per_atom": 15.2, "magnetic_order": "none", "dimensions_of_bonding": 3, "is_polar": false, "nearest_neighbours_Å": {"Ge–Ge": 2.46, "V–As": 2.62}, "neighbours": {"V": "5 As (1 at 2.62 and 4 at 2.65 Å) and 4 Ge at 2.62 Å", "Ge": "4 Ge at 2.46 Å and 4 V at 2.62 Å", "As": "5 V (1 at 2.62 and 4 at 2.65 Å) and 4 As at 2.96 Å"}, "shortest_distances_of_other_pairs_Å": {"V–V": 3.48}, "lowest_mixture_of_other_formulas": [{"formula": "VAs", "space_group": "Cmcm", "share_of_atoms": 0.667, "formation_energy_eV_per_atom": -0.658, "structure_is_from": "the Materials Project"}, {"formula": "Ge", "share_of_atoms": 0.333}], "energy_above_that_mixture_meV_per_atom": 164}, "notes_on_the_results": {"notes": ["Through its 5 As, V shares edges with 8 V, and corners with 4 V (V–As–V 137°). That count leaves out Ge.", "The relaxed crystal is itself among the listed phases, one built by analogy.", "No lower state came from starting with parallel spins.", "It has no gap, as the valence and conduction bands overlap, by at least 0.47 eV."]}, "run_times": {"relaxation_and_ground_state": ["The learned potential PET-OMat, first guess at the structure, which DFT may not use (6 atoms): 8 s on 4 vCPUs (Intel Xeon).", "r²SCAN single point, 5 runs (6 atoms): from 6 s (384 k-points, light settings) to 9 s (968 k-points) on 4 vCPUs (Intel Xeon), summing to 39 s.", "r²SCAN relaxation (6 atoms, 432 k-points, 6 steps): 23 s on 4 vCPUs (Intel Xeon).", "r²SCAN single point with band energies, 3 runs (6 atoms, 486 k-points): from 13 s (bands at 13 k-points) to 33 s (bands at 234 k-points) on 4 vCPUs (Intel Xeon), summing to 60 s.", "r²SCAN single point with band energies (6 atoms, 486 k-points, bands at 696 k-points): 12 s on 16 vCPUs (Intel Xeon).", "Together these used 12 vCPU-minutes."]}}